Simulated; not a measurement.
{"formula": "Sr2SmSbO6", "space_group": "P2_1/c", "property": "point defect", "of": {"defect": "La on Sr's site"}, "method": {"name": "HSE06 supercell at one k-point, with the atoms held where r²SCAN left them after a search in PBEsol, and corrected for its size", "program": "VASP 6.6.1, with our DFT code for the band gap and the permittivities, and pydefect 0.10.1 for the correction"}, "notes": ["Charges from +1 to −1 were calculated, in a supercell of 80 atoms whose images lie 11.7 Å apart. There, at one mean-value k-point, away from Γ, VASP relaxed eleven defect structures with PBEsol, and then, with r²SCAN, the best at each charge that the defect held. A relaxation stops, often at its first step in the second functional, once it is predicted to gain under 4 meV more in the first or 8 meV in the second, and that gain is counted. One that runs out of steps may have up to 50 meV left. The size correction (after Kumagai and Oba) uses a static permittivity of 15.8 to 18.6 by axis.", "Where La has a partly filled d or f shell, its levels are less sure, since its structures and spins come from semilocal functionals, and a hybrid too can misplace such a shell.", "This La has its usual valence at a charge of +1, so at −1 the last electrons may be trapped on the host's atoms beside it. Only the nearest neighbours are listed, so longer bonds may be left out.", "The remaining notes are on the crystal's structure and ground state.", "Sm is calculated as trivalent, with its 4f electrons held in the core, so their moment and levels are left out. Its PAW file is pslibrary's, regenerated with an added f projector that was set by agreement with VASP.", "Sm's empty 4f level may really lie below the conduction band, and narrow the gap.", "The gap in r²SCAN is usually too narrow, unless a real 4f level lies inside it.", "The ground state's values with spin–orbit coupling are our DFT code's without it, plus the changes that VASP finds in r²SCAN, since our DFT code can't add it with our PAW files that hold 4f electrons in the core."], "caution": "Some of these results are doubtful; see the notes after them.", "values": {"host_band_gap_eV": 5.63, "stable_charges": null, "transition_levels": [{"charges": "+1/-1", "above_valence_band_eV": null, "below_conduction_band_eV": null}]}, "structure": {"cell": {"a": 5.859, "b": 5.948, "c": 10.159, "beta": 124.89}, "sites": [["Sr", "4e", 0.2602, 0.0388, 0.7503], ["Sm", "2a", 0, 0, 0], ["Sb", "2d", 0.5, 0, 0.5], ["O", "4e", 0.1845, 0.0268, 0.2691], ["O", "4e", 0.2714, 0.6933, 0.0429], ["O", "4e", 0.3582, 0.2276, 0.0473]], "relaxed_in": "r²SCAN", "starting_structure": "a calculated one from the Materials Project"}, "ground_state": {"method": "r²SCAN", "program": "our DFT code", "energy_above_hull_meV_per_atom": 0, "magnetic_order_without_4f_moments": "none"}, "notes_on_the_results": {"notes": ["VASP then ran HSE06 on three of the defect's structures and on the perfect cell, with the atoms held. Those are the states that were stable in r²SCAN or might become so, with any other spin that lay lowest in PBEsol but that neither of the two could hold, and the hybrid hasn't tested any other charge. The valence-band top is the perfect cell's highest level, moved by r²SCAN's step from its k-point to the true top, and the gap of 5.6 eV is HSE06's by our DFT code. These values leave out spin–orbit coupling, which hardly changes the ground state's gap. The 4f electrons of Sm are held in the core, so any band edge, level or trapping that they would bring is left out.", "As the Fermi level rises through the gap, the defect's charge seems to go from +1 to −1. (+1/−1) isn't settled: at a charge of 0, the study in r²SCAN, with self-interaction taken out, traps its electron, and the hybrid binds it less than that study does, and by under 0.6 eV if at all, on a structure from that study. Whatever that state's energy, the charges +1 and −1 cross 4.71 eV above the valence-band top and 0.92 eV below the conduction-band bottom, so the donor level is at least that deep. The charge of −1 may not be stable at all, since the state at a charge of 0 may lie lower.", "Counting from the valence-band top, the study from r²SCAN's energies, in the same gap, has (+1/0) at 4.55 eV; (0/−1) unsettled at 5.01 eV. That study's energy at a charge of 0 isn't plain r²SCAN's, whose self-interaction tends to spread a carrier. The trapped electron's energy is taken from its orbital, as calculated in the same structure without that carrier. Not all of that study's levels are settled.", "At a charge of +1, it has 8 O at 2.43 to 2.90 Å, where Sr had 8 O at 2.53 to 2.97 Å. At a charge of −1, it has 8 O at 2.28 to 2.97 Å, where Sr had 8 O at 2.53 to 2.97 Å.", "With self-interaction taken out, the study in r²SCAN traps an electron 1.08 eV from the conduction-band bottom, at a charge of 0. Methods can differ by half an eV or more on such a carrier, even on one structure.", "These further numbers aren't settled. A state at a charge of 0 isn't counted, since a carrier is bound less than in r²SCAN with its self-interaction taken out. If it is counted, then by HSE06's own states, at +1, 0 and −1, the metastable (+1/0) lies 0.52 eV below the conduction-band bottom.", "HSE06 often makes so wide a gap too narrow, by a few tenths of an eV or, in the widest, by over 2 eV, so levels may lie further from one edge or both than is given, and one just inside the true gap may be missed.", "The remaining notes are on the crystal's structure and ground state.", "Learned potentials relaxed some other structures of this formula and put them higher, and DFT didn't calculate them, so one may still be lower."], "on_the_method": {"known_error": "Twenty donors' levels were 0.13 eV from measured ones on average, but the eight deeper than 0.1 eV were 0.3 off and the worst 1.2."}}, "run_times": {"this_property": ["Our DFT code, r²SCAN single point (20 atoms, 36 k-points): 9 s on 4 vCPUs (Intel Xeon).", "Our DFT code, HSE06 single point with band energies (20 atoms, 24 k-points, bands at 3 k-points): 2.2 min on 16 vCPUs (Intel Xeon).", "Our DFT code, r²SCAN single point with band energies (20 atoms, 64 k-points, bands at 4 k-points): 31 s on 4 vCPUs (Intel Xeon).", "Our DFT code, r²SCAN DFPT Γ-point phonons, permittivity and Born charges with their ground state (20 atoms, 36 k-points, 144-point k-mesh for the field's response in a reduced basis): 7.5 min on 16 vCPUs (AMD EPYC).", "pydefect, finite-size charge corrections, 18 runs: 2 to 3 s each on 4 vCPUs, summing to 42 s.", "Its runs, timed or not, include those on the perfect crystal, and the semilocal search for the defect's structures."]}}